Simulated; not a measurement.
{"formula": "InAlN2", "space_group": "Pmc2_1", "property": "point defect", "of": {"defect": "Mg on In's site"}, "method": {"name": "HSE06 supercell at one k-point, with the atoms held where r²SCAN left them after a search in PBEsol, and corrected for its size", "program": "VASP 6.6.1, with our DFT code for the band gap and the permittivities, and pydefect 0.10.1 for the correction", "known_error": "Only two deep acceptors' levels were checked, which were 0.06 and 0.13 eV deeper than measured; it binds localised holes less deeply than our study in r²SCAN, by up to 2 eV in the widest gaps."}, "notes": ["Charges from +1 to −1 were calculated, in a supercell of 64 atoms whose images lie 10.3 Å apart. There, at one mean-value k-point, away from Γ, VASP relaxed seven defect structures with PBEsol, and then, with r²SCAN, the best at each charge that the defect held. A relaxation stops, often at its first step in the second functional, once it is predicted to gain under 4 meV more in the first or 8 meV in the second, and that gain is counted. One that runs out of steps may have up to 50 meV left. The size correction (after Kumagai and Oba) uses a static permittivity of 9.6 to 11.0 by axis.", "Only the nearest neighbours are listed, so longer bonds may be left out.", "The remaining notes are on the crystal's structure and ground state.", "The gap in r²SCAN is typically 20 to 30% too narrow, by our tests."], "caution": "Some of these results are doubtful; see the notes after them.", "values": {"host_band_gap_eV": 2.5, "stable_charges": [0, -1], "further_charges_may_be_stable": true, "transition_levels": [{"charges": "0/-1", "above_valence_band_eV": 0.44, "below_conduction_band_eV": 2.07}]}, "structure": {"cell": {"a": 3.294, "b": 5.771, "c": 5.372}, "sites": [["In", "2a", 0, 0.176, 0], ["Al", "2b", 0.5, 0.3394, 0.4984], ["N", "2a", 0, 0.1893, 0.5937], ["N", "2b", 0.5, 0.3659, 0.1484]], "relaxed_in": "r²SCAN", "starting_structure": "an ordered model of a disordered alloy, made by putting other elements into a structure from the Materials Project or the Crystallography Open Database and relaxing it with the learned potential PET-OMat"}, "ground_state": {"method": "r²SCAN", "program": "our DFT code", "energy_above_hull_meV_per_atom": 39, "magnetic_order": "none"}, "notes_on_the_results": {"notes": ["VASP then ran HSE06 on two of the defect's structures and on the perfect cell, with the atoms held. Those are the states that were stable in r²SCAN or might become so, and the hybrid hasn't tested any other charge. The valence-band top is the perfect cell's highest level, moved by r²SCAN's step from its k-point to the true top, and the gap of 2.5 eV is HSE06's by our DFT code.", "As the Fermi level rises through the gap, the defect's charge goes from 0 to −1. (0/−1) lies 0.44 eV above the valence-band top and 2.07 eV below the conduction-band bottom. No positive state was found to be stable in the gap (but no starting structure put a second hole into the first one's distortion).", "Counting from the valence-band top, the study from r²SCAN's energies, in the same gap, has (0/−1) at 0.58 eV. That study's energy at a charge of 0 isn't plain r²SCAN's, whose self-interaction tends to spread a carrier. The trapped hole's energy is taken from its orbital, as calculated in the same structure without that carrier.", "At a charge of −1, it has 4 N at 2.07 to 2.14 Å, where In had 4 N at 2.13 to 2.18 Å. At a charge of 0, with one unpaired electron and 58% of the atoms' spin on one N, it has 4 N at 2.06 to 2.24 Å, where In had 4 N at 2.13 to 2.18 Å.", "At a charge of 0, HSE06 leaves a force of 0.7 eV/Å, net of any in the perfect cell, on an atom, so that state might gain up to some tenths of an eV by relaxing. With self-interaction taken out, the study in r²SCAN traps a hole 0.58 eV from the valence-band top, at a charge of 0. Methods can differ by half an eV or more on such a carrier, even on one structure.", "HSE06 often makes so wide a gap too narrow, by a few tenths of an eV or, in the widest, by over 2 eV, so levels may lie further from one edge or both than is given, and one just inside the true gap may be missed.", "The remaining notes are on the crystal's structure and ground state.", "Another structure of this formula, one from the Materials Project in space group Pna2_1, lies 26 meV per atom below the crystal."]}, "run_times": {"this_property": ["Our DFT code, r²SCAN single point (8 atoms, 90 k-points): 6 s on 4 vCPUs (AMD EPYC).", "Our DFT code, HSE06 single point with band energies (8 atoms, 108 k-points, bands at 2 k-points): 31 s on 16 vCPUs (AMD EPYC).", "Our DFT code, r²SCAN single point with band energies (8 atoms, 250 k-points, bands at 4 k-points): 8 s on 4 vCPUs (AMD EPYC).", "Our DFT code, r²SCAN DFPT Γ-point phonons, permittivity and Born charges with their ground state (8 atoms, 144 k-points, further k-points of its own for the field's response): 22 s on 16 vCPUs (AMD EPYC).", "pydefect, finite-size charge corrections, 13 runs: 2 to 3 s each on 4 vCPUs (AMD EPYC), summing to 29 s.", "Its runs, timed or not, include those on the perfect crystal, and the semilocal search for the defect's structures."]}}